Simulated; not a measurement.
{"formula": "V6Ga2Al", "space_group": "P-1", "property": "relaxed structure and formation energy", "method": {"name": "r²SCAN", "program": "dft", "known_error": "On alloys and other crystals with few anions or none in our tests, it missed measured formation enthalpies by 0.05 eV per atom and volumes by 1.5% on average. Its competing phases and elements may have used any of our builds. Put on one zero, their energies agreed within 0.13 meV per atom in nine of ten, but about one magnetic run in fifty ended in another state."}, "notes": ["A learned potential took the relaxation's first steps, and DFT finished it. No distortion of lower symmetry was looked for, except any that an order of spins or orbitals brings, so the crystal may be unstable against one.", "The hull is built from a list of measured and predicted phases of these elements, in the same method. Most of those were relaxed by a learned potential and then loosely by DFT, which in a few left the potential's cell as it was.", "In our tests the cohesive energies of 22 transition metals missed by 0.4 eV per atom on average, and a compound carries its elements' errors in proportion.", "The states at the Fermi level are averaged over about 0.1 eV.", "A label such as V1 counts that element's sites, in the structure's order.", "The formation energy is relative to bcc V, α-Ga and fcc Al.", "Our list of phases has no other structure of this formula, so none was compared."], "structure": {"cell": {"a": 2.584, "b": 6.643, "c": 7.345, "alpha": 101.58, "beta": 91.91, "gamma": 93.9}, "sites": [["V", "2i", 0.2415, 0.659, 0.1055], ["V", "2i", 0.3994, 0.994, 0.6699], ["V", "2i", 0.4488, 0.3416, 0.2273], ["Ga", "2i", 0.0547, 0.313, 0.5593], ["Al", "1a", 0, 0, 0]], "relaxed_in": "r²SCAN", "before_relaxation": {"source": "a calculated one from the Alexandria database", "space_group": "P-1", "cell": {"a": 2.606, "b": 6.669, "c": 7.383, "alpha": 101.7, "beta": 91.84, "gamma": 94.33}, "sites": [["V", "2i", 0.2312, 0.6573, 0.1033], ["V", "2i", 0.3995, 0.9954, 0.6711], ["V", "2i", 0.4493, 0.3409, 0.2267], ["Ga", "2i", 0.0544, 0.3135, 0.5592], ["Al", "1a", 0, 0, 0]]}}, "values": {"formation_energy_eV_per_atom": -0.209, "energy_above_hull_meV_per_atom": 79, "cohesive_energy_eV_per_atom": 4.35, "band_gap_eV": 0.0, "states_at_fermi_level_per_eV_per_atom": 0.75, "unenhanced_sommerfeld_coefficient_mJ_per_K2_per_mol_of_atoms": 1.76, "density_g_per_cm3": 6.37, "volume_Å3_per_atom": 13.68, "magnetic_order": "none", "dimensions_of_bonding": 3, "is_polar": false, "nearest_neighbours_Å": {"V–V": 2.53, "V–Ga": 2.56, "Al–Al": 2.58}, "neighbours": {"V1": "10 V at 2.53 to 3.15 Å, 2 Ga at 2.58 and 2.98 Å and 1 Al at 2.64 Å [1 more Al at 3.13 Å]", "V2": "8 V (5 at 2.54 to 2.64 and 3 at 3.15 to 3.23 Å), 4 Ga at 2.56 to 2.88 Å and 2 Al at 2.66 and 2.83 Å", "V3": "8 V (5 at 2.53 to 2.60 and 3 at 2.98 to 3.23 Å), 2 Al at 2.70 and 3.01 Å and 4 Ga at 2.71 to 2.92 Å", "Ga": "10 V at 2.56 to 2.98 Å and 3 Ga (2 at 2.58 and 1 at 2.82 Å)", "Al": "2 Al at 2.58 Å and 10 V at 2.64 to 3.01 Å"}, "lowest_mixture_of_other_formulas": [{"formula": "V3Ga", "space_group": "Fm-3m", "share_of_atoms": 0.667, "formation_energy_eV_per_atom": -0.278, "structure_is_from": "our own calculations"}, {"formula": "VAl", "space_group": "Cmmm", "share_of_atoms": 0.222, "formation_energy_eV_per_atom": -0.31, "structure_is_from": "the Materials Project"}, {"formula": "VGa", "space_group": "P4/mmm", "share_of_atoms": 0.111, "formation_energy_eV_per_atom": -0.301, "structure_is_by_analogy": true}], "energy_above_that_mixture_meV_per_atom": 79}, "notes_on_the_results": {"notes": ["No lower state came from starting with parallel or opposed spins. The first, coarse run had moments, which died in the relaxation."]}, "run_times": {"relaxation_and_ground_state": ["The learned potential PET-OMat, first guess at the structure, which DFT may not use (9 atoms): 18 s on 4 vCPUs (AMD EPYC).", "r²SCAN single point, 3 runs (9 atoms): from 18 s to 33 s (both of those: 288 k-points, light settings) on 4 vCPUs, summing to 74 s.", "r²SCAN single point, 16 runs: from 7 s (9 atoms, 320 k-points, light settings) to 41 s (18 atoms, 144 k-points, spin-polarised, light settings) on 16 vCPUs, summing to 4.9 min.", "r²SCAN relaxation, 2 runs (9 atoms, 336 k-points, spin-polarised, 10 steps): 53 to 71 s each on 16 vCPUs (AMD EPYC).", "r²SCAN single point with band energies (9 atoms, 400 k-points, bands at 930 k-points): 23 s on 16 vCPUs (AMD EPYC).", "Together these used 2.1 vCPU-hours."]}}